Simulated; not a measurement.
{"formula": "ErCuW2O8", "space_group": "P-1", "property": "elastic stiffness", "method": {"name": "r²SCAN, from the stresses under strains of about 1% with the atoms relaxed, at 0 K", "program": "our DFT code", "known_error": "In our tests of r²SCAN on semiconductors and insulators without moments, the bulk modulus was typically 6% from the measured one (167 crystals), and the shear modulus 4%, mostly too high (57)."}, "notes": ["The constants are the independent ones, in Voigt's notation, with x along a and y in the plane of a and b.", "The first three moduli are a polycrystal's, as Hill's means of Reuss's and Voigt's bounds, and they give the sound speeds and the Debye temperature. The hydrostatic bulk modulus is a single crystal's, in the limit of zero pressure. The minimum conductivity is Cahill's estimate of what vibrations alone would carry in the same solid fully disordered, at high temperature, and isn't the crystal's.", "An elastically stable crystal can still have unstable vibrations.", "With 4f held in the core, any softening from those electrons' order or their response to a strain is left out. In our tests on 19 such crystals of trivalent lanthanides, eight of them elements, the bulk modulus was typically 4% from the measured one.", "The values leave out spin–orbit coupling.", "The remaining notes are on the crystal's structure and ground state.", "Er is calculated as trivalent, with its 4f electrons held in the core, so their moment and levels are left out. Its PAW file is pslibrary's, regenerated with an added f projector that was set by agreement with VASP.", "r²SCAN binds monovalent Cu in oxides too weakly against divalent Cu and the metal, by about 0.1 eV for each Cu atom in our test against measurement. So it makes Cu₂O unstable against CuO and Cu, though the real one is stable.", "r²SCAN puts Cu's and Ag's filled d levels too high, so such a compound's gap is typically 0.8 to 1.5 eV too narrow, and can close.", "The ground state's values with spin–orbit coupling are our DFT code's without it, plus the changes that VASP finds in r²SCAN, since our DFT code can't add it with our PAW files that hold 4f electrons in the core."], "caution": "The crystal's structure or ground state is in some doubt; see the notes after the results.", "values": {"bulk_modulus_GPa": 103, "shear_modulus_GPa": 52.7, "young_modulus_GPa": 135, "poisson_ratio": 0.28, "elastically_stable": true, "elastic_constants_GPa": {"C11": 181, "C12": 102, "C13": 55.0, "C22": 253, "C23": 85.5, "C33": 119, "C44": 58.3, "C55": 62.0, "C66": 63.9, "C14": 11.9, "C15": 20.0, "C16": -11.7, "C24": 5.5, "C25": 12.4, "C26": -40.7, "C34": 5.8, "C35": -15.3, "C36": -22.2, "C45": -14.7, "C46": 0.0, "C56": 9.8}, "density_g_per_cm3": 7.94, "hydrostatic_bulk_modulus_GPa": 89.9, "bulk_modulus_bounds_GPa": [89.9, 115], "shear_modulus_bounds_GPa": [47.7, 57.6], "universal_anisotropy_index": 1.3, "bulk_over_shear_modulus": 1.95, "young_moduli_along_x_y_z_GPa": [125, 152, 78.9], "linear_compressibilities_along_x_y_z_per_TPa": [3.29, 0.95, 6.88], "longitudinal_sound_speed_km_per_s": 4.67, "transverse_sound_speed_km_per_s": 2.57, "mean_sound_speed_km_per_s": 2.87, "debye_temperature_K": 367, "minimum_lattice_thermal_conductivity_W_per_m_K": 1.0}, "structure": {"cell": {"a": 5, "b": 5.997, "c": 5.982, "alpha": 109.71, "beta": 91.67, "gamma": 113.66}, "sites": [["Er", "1a", 0, 0, 0], ["Cu", "1f", 0.5, 0, 0.5], ["W", "2i", 0.2437, 0.4808, 0.6731], ["O", "2i", 0.0054, 0.2538, 0.7901], ["O", "2i", 0.0334, 0.6953, 0.6705], ["O", "2i", 0.4554, 0.2955, 0.525], ["O", "2i", 0.4869, 0.2628, 0.0689]], "relaxed_in": "r²SCAN", "starting_structure": "a calculated one from the Materials Project"}, "ground_state": {"method": "r²SCAN", "program": "our DFT code", "energy_above_hull_meV_per_atom": 23, "magnetic_order_without_4f_moments": "none"}, "notes_on_the_results": {"notes": ["The remaining notes are on the crystal's structure and ground state.", "Another structure of this formula, one from the Materials Project in space group P2/c, lies 9 meV per atom below the crystal."]}, "run_times": {"this_property": ["Our DFT code, r²SCAN relaxation in a fixed cell for the elastic constants, 13 runs (12 atoms, 150 k-points): from 19 s to 95 s (both of those: 5 steps) on 4 vCPUs, summing to 11 min."]}}